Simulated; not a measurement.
{"formula": "NbIrSn", "space_group": "F-43m", "property": "Seebeck coefficient against doping and temperature", "of": {"carriers": "holes"}, "method": {"name": "Boltzmann equation at a constant relaxation time, on HSE06's bands with spin–orbit coupling, as our own script fitted them to its levels and r²SCAN's", "program": "The DFT code and BoltzTraP2 26.3.1", "known_error": "In our tests on 16 doped crystals with gaps under 1 eV in r²SCAN, it missed 66 measured coefficients by 20 μV/K in the median, and nine in ten by under 70."}, "notes": ["BoltzTraP2 interpolated the bands from 155 k-points that symmetry leaves distinct, and misses further points near the edges by about 1 meV.", "In an intermetallic compound of a transition metal, HSE06 can make the gap far too wide.", "Each mass is that of one parabolic band with as many holes and the same conductivity or Seebeck coefficient.", "While one sign of carrier conducts, the coefficient depends on how the relaxation time changes with energy, and not on its length. The second set of values has scattering in proportion to the density of states, which in doped crystals missed measurements by more, nearly always falling short, and sometimes had the wrong sign.", "Doping only moves the Fermi level in the static crystal's bands, which is crude at 10²¹ per cm³. Phonon drag and polarons are left out, and whether the crystal can be so doped or so heated isn't calculated.", "The remaining notes are on the crystal's structure and ground state.", "In an intermetallic compound, boride, carbide or silicide of a transition metal, the gap in r²SCAN can be too wide as well as too narrow."], "caution": "Some of these results are doubtful; see the notes after them.", "values": {"net_doping_per_cm3": [1e+18, 1e+19, 1e+20, 1e+21], "seebeck_coefficient_microvolt_per_K": {"300 K": [624, 427, 238, 99], "600 K": [743, 545, 350, 177], "900 K": [780, 612, 415, 229]}, "seebeck_coefficient_with_scattering_by_density_of_states_microvolt_per_K": {"300 K": [551, 354, 171, 47], "600 K": [655, 457, 263, 98], "900 K": [470, 517, 324, 143]}, "conductivity_over_relaxation_time_1e18_per_ohm_m_s": {"300 K": [0.032, 0.32, 3.2, 33], "600 K": [0.032, 0.32, 3.2, 31], "900 K": [0.031, 0.3, 3.0, 29]}, "undoped_seebeck_coefficient_microvolt_per_K": {"900 K": -308}, "undoped_seebeck_coefficient_with_scattering_by_density_of_states_microvolt_per_K": {"900 K": -684}, "undoped_conductivity_over_relaxation_time_1e18_per_ohm_m_s": {"900 K": 0.0087}, "undoped_carriers_of_each_sign_per_cm3": {"900 K": 8e+16}, "fermi_level_below_the_valence_band_top_eV": {"300 K": [-0.12, -0.06, 0.01, 0.13], "600 K": [-0.3, -0.18, -0.06, 0.1], "900 K": [-0.51, -0.33, -0.15, 0.05]}, "conductivity_mass_in_electron_masses": {"300 K": [0.87, 0.87, 0.87, 0.86], "600 K": [0.88, 0.88, 0.88, 0.9], "900 K": [0.94, 0.94, 0.95, 0.97]}, "seebeck_mass_in_electron_masses": {"300 K": [2.8, 2.8, 2.9, 3.6], "600 K": [3.5, 3.5, 3.5, 3.9], "900 K": [3.9, 3.9, 3.9, 4.1]}, "highest_power_factor_over_relaxation_time_1e10_W_per_m_K2_s": {"300 K": 32, "600 K": 98, "900 K": 150}, "doping_at_that_power_factor_per_cm3": {"300 K": 1e+21, "600 K": 1e+21, "900 K": 1e+21}, "seebeck_coefficient_at_that_power_factor_microvolt_per_K": {"300 K": 99, "600 K": 177, "900 K": 229}, "with_a_coefficient_of_at_least_100_microvolt_per_K": {"highest_power_factor_over_relaxation_time_1e10_W_per_m_K2_s": {"300 K": 32}, "doping_at_that_power_factor_per_cm3": {"300 K": 1e+21}, "seebeck_coefficient_at_that_power_factor_microvolt_per_K": {"300 K": 101}}, "gap_of_these_bands_eV": 1.24}, "structure": {"cell": {"a": 6.202}, "sites": [["Nb", "4a", 0, 0, 0], ["Ir", "4c", 0.25, 0.25, 0.25], ["Sn", "4b", 0.5, 0.5, 0.5]], "relaxed_in": "r²SCAN", "starting_structure": "a calculated one from the Alexandria database"}, "ground_state": {"method": "r²SCAN", "program": "dft", "energy_above_hull_meV_per_atom": 0, "magnetic_order": "none"}, "notes_on_the_results": {"notes": ["The bands are r²SCAN's, corrected by a fit to HSE06's own levels at 58 k-points. Near the edges the fit misses a point that is left out of it by about 4 meV, on average.", "The bands have a gap of 1.24 eV, against a gap of 0.82 eV in r²SCAN with spin–orbit coupling.", "Within 0.3 eV of their top, the valence bands have maxima at L (4 valleys), at W (6 valleys, in one spin–orbit branch, 0.04 eV lower), at L (4 valleys, 0.11 eV lower), at W (6 valleys, in one spin–orbit branch, 0.16 eV lower) and further off at other points. Valleys with a barrier of under 15 meV between them count as one. Where the coupling parts the spins, a valley that is named for a point may lie beside it.", "The undoped crystal's own electrons and holes change the coefficient by 10 μV/K or more up to 10¹⁸ per cm³ at 900 K, and the second set's often at heavier doping and lower temperature too. Those values hang on the gap, and on giving electrons and holes the same relaxation time.", "The undoped values hang on the gap, and the coefficient above all on the assumption that electrons and holes have the same relaxation time. At 900 K they hold only for a perfect crystal, since a real one's defects can outnumber so few carriers. At 300 and 600 K the gap is too wide for the sums to give them.", "The highest power factor is sought among the dopings of 10¹⁷ to 10²¹ per cm³ that give the coefficient the carriers' own sign, and leave the Fermi level within 0.5 eV of the gap. At 300, 600 and 900 K it is still rising at one of those limits. At 300 K its coefficient is under 100 μV/K in size, so the carriers' own conduction of heat would leave a poor thermoelectric."]}, "run_times": {"this_property": ["r²SCAN+SOC single point with band energies, 5 runs (3 atoms, 7×7×7 k-mesh): from 11 s (bands at 10 k-points) to 33 s (bands at 115 k-points) on 4 vCPUs (Intel Xeon), summing to 87 s.", "Gaussian-process model of a hybrid's correction to the bands, 3 runs: 1 to 2 s each on 4 vCPUs (AMD EPYC), summing to 5 s.", "HSE06+SOC single point with band energies, 2 runs (3 atoms, 5×5×5 k-mesh, light settings): 48 s (bands at 20 k-points) and 63 s (bands at 28 k-points) on 16 vCPUs (Intel Xeon).", "BoltzTraP2, band interpolation and Boltzmann transport (3 atoms, 10 bands, 155 irreducible k-points): 9 s on 4 vCPUs (AMD EPYC).", "BoltzTraP2, band interpolation and search for valleys (3 atoms, 10 bands, 155 irreducible k-points): 6 s on 4 vCPUs (AMD EPYC).", "Together these used 37 vCPU-minutes."]}}